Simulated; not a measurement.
{"formula": "TmAu3", "space_group": "Pmmn", "property": "relaxed structure and ground state", "method": {"name": "HSEsol", "program": "our DFT code", "in_general": "The crystal is relaxed with density functional theory in our DFT code, a plane-wave PAW code, using HSEsol, a hybrid of PBEsol with a quarter of exact exchange at short range, with spin. DFT starts from a learned potential's guess (PET-MAD or PET-OMat) where that lies near the starting structure, and from the starting structure too where the guess goes far. A few collinear magnetic orders are tried wherever a moment survives, and the relaxation keeps the starting symmetry unless such an order lowers it. All this is at 0 K, for perfectly ordered crystals, without zero-point energy, spin–orbit coupling, a Hubbard U or long-range dispersion forces. Here r²SCAN relaxes each crystal first and searches its magnetic orders. HSEsol then relaxes it again on a coarser k-mesh, and its energy is corrected to the usual mesh by the change that r²SCAN shows between the two. In HSE06, where we tested it, that leaves an error of about 2 meV per atom in an insulator, and up to 20 in a metal. Where both functionals give a crystal no moments and a gap of over 0.15 eV, and r²SCAN shows that the coarser mesh displaces its structure, that is corrected in the same way.", "caveats": ["Holding 4f in the core can leave false steps in formation energy against La and Lu, which keep it in the valence. We haven't measured them in HSEsol. A frozen 4f shell overstates the lanthanides' contraction. In our r²SCAN tests against measured cells, insulators' volumes were typically 2% too large with Pr or Nd and 1 to 2% too small with Dy to Tm, against 0.5% too large with Y, La or Lu.", "HSEsol keeps HSE06's screening length, which HSE06's authors chose partly by its agreement with 13 solids' measured band gaps.", "Our PAW files hold the 4f electrons of Tm in the core, as those of a trivalent ion, so its 4f moments and levels are left out unless a method treats that shell by name."]}, "notes": ["Tm is calculated as trivalent, with its 4f electrons held in the core, so their moment and levels are left out. Its PAW file is pslibrary's, regenerated by Quantum ESPRESSO 7.5's atomic code with an added f projector that was set by agreement with VASP.", "Holding 4f in the core can leave false steps in formation energy against La and Lu, which keep it in the valence. We haven't measured them in HSEsol. A frozen 4f shell overstates the lanthanides' contraction. In our r²SCAN tests against measured cells, insulators' volumes were typically 2% too large with Pr or Nd and 1 to 2% too small with Dy to Tm, against 0.5% too large with Y, La or Lu.", "HSEsol began from r²SCAN's result, and ran on a coarser k-mesh. Its energy is corrected to the usual mesh by the change that r²SCAN shows between the two, which in a metal leaves it uncertain by 5 to 20 meV per atom."], "structure": {"origin_choice": 2, "cell": {"a": 4.918, "b": 6.014, "c": 5.028}, "sites": [["Tm", "2a", 0.25, 0.25, 0.1536], ["Au", "2b", 0.25, 0.75, 0.1634], ["Au", "4e", 0.25, 0.5063, 0.6586]], "relaxed_in": "HSEsol", "starting_structure": "a calculated one from the Materials Project", "before_relaxation": {"space_group": "Pmmn", "origin_choice": 2, "cell": {"a": 4.958, "b": 6.078, "c": 5.097}, "sites": [["Tm", "2a", 0.25, 0.25, 0.1543], ["Au", "2b", 0.25, 0.75, 0.1644], ["Au", "4e", 0.25, 0.5051, 0.6612]]}}, "values": {"volume_Å3_per_atom": 18.59, "density_g_per_cm3": 16.97, "formation_energy_eV_per_atom": -0.755, "band_gap_eV": 0.0, "magnetic_order_without_4f_moments": "none"}, "notes_on_the_results": {"notes": ["Relaxed TmAu₃: space group Pmmn, 8 atoms in the primitive cell, 18.59 Å³ per atom, 16.97 g/cm³", "Neighbours: Tm has 12 Au (4 at 2.93, 2 at 2.97 and 6 at 3.01 Å) [anticuboctahedron]. Au1 has 8 Au (2 at 2.89, 2 at 2.93 and 4 at 3.04 Å) and 4 Tm (2 at 2.93 and 2 at 3.01 Å) [anticuboctahedron]. Au2 has 8 Au at 2.89 to 3.08 Å and 4 Tm (1 at 2.93, 1 at 2.97 and 2 at 3.01 Å) [anticuboctahedron].", "Formation energy: −0.755 eV per atom, from hcp Tm (space group P6_3/mmc, with weak ferromagnetic 5d moments in HSEsol) and fcc Au (space group Fm-3m).", "Magnetism: no moments. Tm's 4f moment is left out, since its 4f electrons are held in the core. No lower state with moments came from a search in r²SCAN.", "r²SCAN had relaxed the crystal to 19.16 Å³ per atom.", "Band gap (HSEsol): none, so it is a metal."]}, "run_times": {"this_calculation": ["The learned potential PET-OMat, first guess at the structure, which DFT may not use (8 atoms): 9 s on 4 vCPUs (AMD EPYC).", "Our DFT code, r²SCAN single point, 7 runs (8 atoms): from 5 s (200 k-points, light settings) to 36 s (588 k-points) on 4 vCPUs, summing to 1.7 min.", "Our DFT code, r²SCAN relaxation, 2 runs (8 atoms, 5 steps): 9 s (240 k-points) and 11 s (588 k-points) on 16 vCPUs (AMD EPYC).", "Our DFT code, HSEsol relaxation (8 atoms, 72 k-points, 6 steps): 4.5 min on 16 vCPUs (Intel Xeon).", "Together these used 85 vCPU-minutes."]}}